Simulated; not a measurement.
{"formula": "KNiIrF6", "space_group": "Imma", "property": "magnetic ordering temperature, exchange couplings and magnons", "method": {"name": "r²SCAN+U (U = 2.4 eV on Ni) fit to collinear orders' energies, with a classical Monte Carlo", "program": "The DFT code and UppASD 6.0.2", "known_error": "On oxides and fluorides with a U it was mostly too low, and came within a quarter of the measured ordering temperature for 7 of 9 in our first test but only 1 of 11 in a second, where it gave 0.1 to 2 times the measured one, and it was far too high for a ferromagnetic iodide."}, "notes": ["The couplings are from the energies of collinear orders, with the relaxed crystal held. 14 runs were made, in cells of up to 36 atoms. The k-meshes have 24 to 48 points.", "The magnons are from linear spin-wave theory without anisotropy.", "The Curie–Weiss temperature is much rougher than an ordering temperature, and can have the wrong sign where couplings compete.", "A coupling's neighbours are the number of such pairs that an atom of its first site has, on average.", "With the same couplings, quantum spins S would have mean-field and Curie–Weiss temperatures (S + 1)/S times as large as these classical ones.", "With a U the couplings and magnons may still be too strong. Classical spins order too low, which can hide that in the temperature.", "The values leave out spin–orbit coupling.", "The remaining notes are on the crystal's structure and ground state.", "In our tests on five chlorides and bromides, the gap in r²SCAN with a U was up to 1.5 eV too narrow. We have tested no fluoride, whose gap may be several eV too narrow.", "With spin–orbit coupling a gap in r²SCAN+U is usually too narrow, so it needn't be nearer the real one than the gap without.", "r²SCAN+U can choose the wrong magnetic order, or give one to a crystal that really has none."], "structure": {"cell": {"a": 7.109, "b": 7.284, "c": 10.345}, "sites": [["K", "4e", 0, 0.25, 0.6672], ["Ni", "4a", 0, 0, 0], ["Ir", "4c", 0.25, 0.25, 0.25], ["F", "4e", 0, 0.25, 0.341], ["F", "4e", 0, 0.25, 0.9336], ["F", "16j", 0.2057, 0.0375, 0.1309]], "relaxed_in": "r²SCAN+U (U = 2.4 eV on Ni)", "starting_structure": "a calculated one from the Alexandria database"}, "values": {"neel_temperature_K": 15, "mean_field_temperature_K": 32, "curie_weiss_temperature_K": -24, "model_keeps_the_order": true, "magnon_bandwidth_meV": 9.4, "fastest_magnon_speed_km_per_s": 4.3, "slowest_magnon_speed_km_per_s": 1.5, "mean_spins_with_what_they_induce_μB": {"Ni": 2.0}, "chief_couplings": [{"pair": "Ni–Ni", "distance_Å": 3.64, "neighbours": 2, "spins": "opposed", "J_meV": -3.61}, {"pair": "Ni–Ni", "distance_Å": 6.28, "neighbours": 4, "spins": "opposed", "J_meV": -0.03}, {"pair": "Ni–Ni", "distance_Å": 7.11, "neighbours": 2, "spins": "parallel", "J_meV": 0.0}, {"pair": "Ni–Ni", "distance_Å": 7.26, "neighbours": 4, "spins": "parallel", "J_meV": 0.24}, {"pair": "Ni–Ni", "distance_Å": 7.28, "neighbours": 2, "spins": "parallel", "J_meV": 0.03}]}, "ground_state": {"method": "r²SCAN+U", "program": "dft", "energy_above_hull_meV_per_atom": 61, "magnetic_order": "antiferromagnetic"}, "notes_on_the_results": {"notes": ["They are fitted to E = −Σ J e·e over pairs of unit vectors, so a positive J favours parallel spins. There are 6 couplings, out to 7.3 Å, which take in those of longer bonds. Of the couplings, 1 is too small to tell from none, and taken as none. The fit misses the energies by 0.00 meV per spin, where those energies span 8.2 meV per spin.", "All of one atom's couplings add up to: Ni +8.34 meV. In such a sum each counts as positive where it favours this order. In the model, parallel spins lie 7.3 meV per spin above this order, with the structure held.", "In the model this order is stable against every small turn, so no spiral, canting or other order lies lower."]}, "run_times": {"this_property": ["r²SCAN+U single point, 2 runs (18 atoms, 48 k-points, spin-polarised): 19 to 28 s each on 4 vCPUs (Intel Xeon).", "r²SCAN+U single point, 12 runs (36 atoms, 24 k-points, spin-polarised): 17 to 66 s each on 16 vCPUs (Intel Xeon), summing to 6.8 min.", "UppASD, classical Heisenberg Monte Carlo temperature scan with the model's ground state and spin waves (2 spins and 14 couplings per cell, supercells of some thousands of spins): 13 s on 16 vCPUs (Intel Xeon).", "Together these used 1.9 vCPU-hours."]}}